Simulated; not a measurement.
{"formula": "La8Co2Pd3", "space_group": "C2/m", "property": "magnetic ground state among collinear orders", "method": {"name": "r²SCAN", "program": "dft", "known_error": "On metals of V to Ni other than oxides and halides in our tests, it told rightly whether a magnet has a net moment or is an antiferromagnet in 82 of 96, made strong magnets' net moments 14% too large on average, and gave moments to 13 of 22 that have no magnetic order. Its competing phases and elements may have used any of our builds. Put on one zero, their energies agreed within 0.13 meV per atom in nine of ten, but about one magnetic run in fifty ended in another state."}, "notes": ["r²SCAN puts the magnetic metals Cr, Fe and Co too low in energy beside many of their compounds, so one that has been made can seem unstable, most of all where that element is among its competing phases."], "structure": {"cell": {"a": 14.622, "b": 8.412, "c": 6.87, "beta": 109.2}, "sites": [["La", "4i", 0.1298, 0, 0.7361], ["La", "4i", 0.363, 0, 0.2733], ["La", "8j", 0.1347, 0.2456, 0.2599], ["Co", "4i", 0.2528, 0, 0.502], ["Pd", "2a", 0, 0, 0], ["Pd", "4h", 0, 0.2531, 0.5]], "relaxed_in": "r²SCAN", "starting_structure": "a calculated one from the Alexandria database"}, "values": {"magnetic_order": "none", "kind_of_order_is_decided_in_this_method": true, "net_moment_μB_per_formula_unit": 0.0}, "ground_state": {"method": "r²SCAN", "program": "dft", "energy_above_hull_meV_per_atom": 110}, "notes_on_the_results": {"notes": ["No lower state came from starting with parallel or opposed spins. The first, coarse run had moments, which died in the relaxation."]}}